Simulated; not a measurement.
{"formula": "LiPbLuSe3", "space_group": "C2/m", "property": "electric field gradients and quadrupole couplings", "method": {"name": "r²SCAN", "program": "dft", "known_error": "In our tests on 74 crystals, 83 quadrupole couplings of various elements lay typically 10% from the measured ones, and within 25% four times in five, though small ones can be far off."}, "notes": ["The gradients are for atoms at rest. Vzz is the tensor's principal value of largest size. A coupling is the size of eQVzz/h, for the isotope's tabulated quadrupole moment Q (Stone, IAEA, INDC(NDS)-0833, 2021). A site's number counts its element's sites in the structure's order.", "Spin–orbit coupling is left out, which can move the gradients at and beside Pb and Lu. In our tests it moved some heavy elements' by next to nothing, and Bi's in Bi₂Se₃ by over half.", "We haven't compared a gradient at Pb with measurement, so the known error doesn't cover it.", "The remaining notes are on the crystal's structure and ground state.", "Without spin–orbit coupling, the gap in r²SCAN of a compound of Pb, Bi or Po can be far wider than the real one, as it is in PbTe and Bi₂Te₃.", "With spin–orbit coupling a gap in r²SCAN is usually too narrow, so it needn't be nearer the real one than the gap without."], "values": {"sites": {"Li": {"Vzz_1e21_V_per_m2": -0.087, "asymmetry": 0.48, "Vzz_axis": "along c (towards a neighbouring Se)", "isotope": "7Li", "quadrupole_coupling_size_MHz": 0.084, "highest_NQR_line_MHz": 0.044}, "Pb": {"Vzz_1e21_V_per_m2": 17.4, "asymmetry": 0.28}, "Lu": {"Vzz_1e21_V_per_m2": -1.27, "asymmetry": 0.44, "isotope": "175Lu", "quadrupole_coupling_size_MHz": 107, "highest_NQR_line_MHz": 22.5}, "Se1": {"Vzz_1e21_V_per_m2": -13.8, "asymmetry": 0.1}, "Se2": {"Vzz_1e21_V_per_m2": -2.93, "asymmetry": 0.8}, "Se3": {"Vzz_1e21_V_per_m2": -4.45, "asymmetry": 0.29}, "Se4": {"Vzz_1e21_V_per_m2": -2.12, "asymmetry": 0.36}}}, "structure": {"cell": {"a": 17.474, "b": 4.035, "c": 8.635, "beta": 103.85}, "sites": [["Li", "4i", 0.0052, 0, 0.6984], ["Pb", "4i", 0.3661, 0, 0.9374], ["Lu", "4i", 0.335, 0, 0.4159], ["Se", "2a", 0, 0, 0], ["Se", "2d", 0, 0.5, 0.5], ["Se", "4i", 0.1691, 0, 0.3589], ["Se", "4i", 0.1737, 0, 0.8103]], "relaxed_in": "r²SCAN", "starting_structure": "a calculated one from the Open Quantum Materials Database"}, "ground_state": {"method": "r²SCAN", "program": "dft", "energy_above_hull_meV_per_atom": 50, "magnetic_order": "none"}, "run_times": {"this_property": ["r²SCAN single point with electric field gradients (12 atoms, 162 k-points): 39 s on 4 vCPUs (Intel Xeon)."]}}